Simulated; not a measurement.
{"formula": "Ca3Cu4Ge4", "space_group": "Immm", "property": "relaxed structure and formation energy", "method": {"name": "r²SCAN", "program": "dft", "known_error": "On alloys and other crystals with few anions or none in our tests, it missed measured formation enthalpies by 0.05 eV per atom and volumes by 1.5% on average. Its competing phases and elements may have used any of our builds. Put on one zero, their energies agreed within 0.13 meV per atom in nine of ten, but about one magnetic run in fifty ended in another state."}, "notes": ["A learned potential took the relaxation's first steps, and DFT finished it. No distortion of lower symmetry was looked for, except any that an order of spins or orbitals brings, so the crystal may be unstable against one.", "The hull is built from a list of measured and predicted phases of these elements, in the same method. Most of those were relaxed by a learned potential and then loosely by DFT, which in a few left the potential's cell as it was.", "In our tests the cohesive energies of 22 transition metals missed by 0.4 eV per atom on average, and a compound carries its elements' errors in proportion.", "The states at the Fermi level are averaged over about 0.1 eV.", "A label such as Ca1 counts that element's sites, in the structure's order.", "The formation energy is relative to fcc Ca, fcc Cu and diamond Ge."], "caution": "Some of these results are doubtful; see the notes after them.", "values": {"formation_energy_eV_per_atom": -0.429, "energy_above_hull_meV_per_atom": 40, "cohesive_energy_eV_per_atom": 3.82, "band_gap_eV": 0.0, "states_at_fermi_level_per_eV_per_atom": 0.44, "unenhanced_sommerfeld_coefficient_mJ_per_K2_per_mol_of_atoms": 1.04, "density_g_per_cm3": 5.57, "volume_Å3_per_atom": 18.03, "magnetic_order": "none", "dimensions_of_bonding": 3, "is_polar": false, "nearest_neighbours_Å": {"Ge–Ge": 2.49, "Cu–Cu": 2.51, "Cu–Ge": 2.51, "Ca–Ge": 2.98}, "neighbours": {"Ca1": "6 Ge (4 at 3.00 and 2 at 3.06 Å) and 8 Cu at 3.42 Å", "Ca2": "6 Ge (2 at 2.98 and 4 at 3.04 Å), 6 Cu (4 at 3.05 and 2 at 3.06 Å) and 1 Ca at 3.55 Å [2 more Ge at 3.60 Å]", "Cu": "1 Cu at 2.51 Å, 4 Ge (1 at 2.51, 2 at 2.57 and 1 at 2.59 Å) and 5 Ca (2 at 3.05, 1 at 3.06 and 2 at 3.42 Å) [2 more Cu at 3.18 Å]", "Ge1": "1 Ge at 2.49 Å, 2 Cu at 2.51 Å and 6 Ca (2 at 3.00 and 4 at 3.04 Å)", "Ge2": "6 Cu (4 at 2.57 and 2 at 2.59 Å) and 3 Ca (2 at 2.98 and 1 at 3.06 Å) [2 more Ca at 3.60 Å]"}, "lowest_mixture_of_other_formulas": [{"formula": "CaCuGe", "space_group": "Pnma", "share_of_atoms": 0.545, "formation_energy_eV_per_atom": -0.515, "structure_is_from": "the Materials Project"}, {"formula": "CaCu2Ge2", "space_group": "I4/mmm", "share_of_atoms": 0.455, "formation_energy_eV_per_atom": -0.414, "structure_is_from": "the Materials Project"}], "energy_above_that_mixture_meV_per_atom": 40}, "structure": {"cell": {"a": 4.254, "b": 6.733, "c": 13.849}, "sites": [["Ca", "2a", 0, 0, 0], ["Ca", "4j", 0.5, 0, 0.3717], ["Cu", "8l", 0, 0.3136, 0.3296], ["Ge", "4h", 0, 0.1852, 0.5], ["Ge", "4i", 0, 0, 0.2207]], "relaxed_in": "r²SCAN", "before_relaxation": {"source": "a calculated one from the Alexandria database", "space_group": "Immm", "cell": {"a": 4.291, "b": 6.81, "c": 13.945}, "sites": [["Ca", "2a", 0, 0, 0], ["Ca", "4j", 0.5, 0, 0.3717], ["Cu", "8l", 0, 0.313, 0.3293], ["Ge", "4h", 0, 0.1857, 0.5], ["Ge", "4i", 0, 0, 0.2208]]}}, "notes_on_the_results": {"notes": ["Another structure of this formula, one from Alexandria in space group Immm too but with its atoms arranged differently, lies 33 meV per atom below the crystal. That structure has a formation energy of −0.462 eV per atom and 19.0 Å³ per atom, and is listed with 11 atoms in its primitive cell. On its own mesh of k-points, that structure's gap is zero in r²SCAN.", "No lower state came from starting with parallel or opposed spins."]}, "run_times": {"relaxation_and_ground_state": ["The learned potential PET-MAD, first guess at the structure, which DFT may not use (11 atoms): 23 s on 4 vCPUs (AMD EPYC).", "r²SCAN single point, 9 runs (11 atoms): from 10 s (48 k-points, spin-polarised) to 32 s (480 k-points) on 4 vCPUs (Intel Xeon), summing to 3.0 min.", "r²SCAN single point, 3 runs (spin-polarised, light settings): from 15 s (22 atoms, 80 k-points) to 43 s (22 atoms, 120 k-points) on 16 vCPUs (Intel Xeon), summing to 75 s.", "r²SCAN relaxation (11 atoms, 192 k-points, 5 steps): 15 s on 16 vCPUs (Intel Xeon).", "r²SCAN single point with band energies (11 atoms, 243 k-points, bands at 193 k-points): 14 s on 16 vCPUs (Intel Xeon).", "Together these used 41 vCPU-minutes."]}}